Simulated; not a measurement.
{"formula": "Cs3Sn2(SO4)2Cl3", "space_group": "C2/m", "property": "refractive index and optical absorption", "method": {"name": "r²SCAN by independent particles, moved to HSE06's gap, without excitons, local fields, phonons or spin–orbit coupling", "program": "dft", "known_error": "In our tests on 54 crystals with direct gaps over 1.2 eV, it missed the refractive index measured below the gap by 3% on average, while Abbe numbers were about a quarter too high, and absorption near the edge was often only half the measured."}, "notes": ["The onsets share the error of HSE06's gap. In our tests on 31 oxides and halides of Zn, Cd, Ga, In, Ge, Sn or Sb, HSE06's gap was nearly always narrower than the measured one, by 0.55 eV on average.", "Coordinates of k are in the reciprocal axes of the conventional cell.", "The remaining notes are on the crystal's structure and ground state.", "The gap in r²SCAN is typically 20 to 30% too narrow, by our tests."], "values": {"refractive_index_at_long_wavelengths": 1.72, "electronic_permittivity": 2.97, "refractive_index_at_589_nm": 1.76, "refractive_index_at_589_nm_by_polarisation": {"at 21° from a": 1.73, "at 28° from c": 1.77, "along b": 1.78}, "birefringence_at_long_wavelengths": 0.037, "birefringence_at_589_nm": 0.05, "abbe_number": 27, "onset_of_direct_absorption_at_1_per_μm_eV": 4.37, "onset_above_band_gap_eV": 0.39, "onset_of_direct_absorption_at_10_per_μm_eV": 4.75, "direct_absorption_at_589_nm_per_μm": 0, "efficiency_of_an_ideal_solar_cell_0.5_μm_thick_by_direct_absorption_percent": 0.0}, "structure": {"cell": {"a": 22.462, "b": 5.24, "c": 7.326, "beta": 97}, "sites": [["Cs", "2a", 0, 0, 0], ["Cs", "4i", 0.2043, 0, 0.2422], ["Sn", "4i", 0.4171, 0, 0.4105], ["S", "4i", 0.1674, 0, 0.7339], ["Cl", "2c", 0, 0, 0.5], ["Cl", "4i", 0.4109, 0, 0.7512], ["O", "4i", 0.1219, 0, 0.8599], ["O", "4i", 0.2287, 0, 0.8274], ["O", "8j", 0.16, 0.2305, 0.6091]], "relaxed_in": "r²SCAN", "starting_structure": "a calculated one from the Open Quantum Materials Database"}, "ground_state": {"method": "r²SCAN", "program": "dft", "energy_above_hull_meV_per_atom": 46, "magnetic_order": "none"}, "notes_on_the_results": {"notes": ["Every transition is moved up by 0.60 eV, which makes the least direct gap 4.37 eV, as in HSE06. The band gap in HSE06 is 3.97 eV, and without phonons nothing is absorbed between the two.", "The transition across r²SCAN's least direct gap, at the zone-boundary point k = (1, 0, −0.5), is allowed: its Kane energy 2|p|²/m is 1.31 eV, as a mean over polarisations.", "Some polarisation reaches 1 per μm at 4.37 eV, and at 4.71 eV all of them do, a spread of 0.34 eV. The first polarisation lies at 46° from c and the last at 37° from c, 83° apart.", "Up to 11 eV, the mean ε₂, smoothed by 0.1 eV, has peaks of 1.9 at 4.9 eV, 2.4 at 5.7 eV, 2.2 at 6.3 eV and 2.5 at 9.7 eV."]}, "run_times": {"this_property": ["HSE06 single point with band energies (18 atoms, 15 k-points, bands at 6 k-points): 27 s on 16 vCPUs (Intel Xeon).", "r²SCAN single point with independent-particle optics (18 atoms, 36 k-points, 147 bands, k·p interpolation between the k-points): 86 s on 4 vCPUs (Intel Xeon).", "r²SCAN single point with independent-particle optics (18 atoms, 36 k-points, 1 k-point for the optics, 41 empty bands): 32 s on 4 vCPUs (Intel Xeon).", "Together these used 15 vCPU-minutes."]}}